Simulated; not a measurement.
{"formula": "Ga2MoO6", "space_group": "P4_2/mnm", "property": "shifts of the vibrations at Γ with pressure", "method": {"name": "harmonic modes at Γ, from force constants by perturbation theory in r²SCAN, in cells with 2% less and more volume, with the shape and atoms relaxed", "program": "The DFT code, with our own scripts for the modes and their slopes", "known_error": "In our tests on 14 insulators without moments, half of 62 measured slopes, all under 10 cm⁻¹ per GPa, were met within 0.4, and nine in ten within 1.1."}, "notes": ["A Grüneisen parameter is −d ln ν/d ln V, and a slope is that times the frequency over the bulk modulus, both at zero pressure and 0 K.", "Under 50 cm⁻¹ neither a Grüneisen parameter nor a slope counts as a value, since a small error in the forces can change them much.", "In our tests, two codes' Grüneisen parameters differed by up to 0.15 for lines above 170 cm⁻¹, and mostly by up to 0.4 for those from 90 to 150, and none under 90 was compared. For a line near 90 cm⁻¹ that pressure softens fast, they were −5.9 and −4.4.", "Polar modes are taken at their transverse frequencies."], "caution": "Some of these results are doubtful; see the notes after them.", "values": {"highest_mode_slope_cm-1_per_GPa": 4.9, "highest_mode_gruneisen_parameter": 1.27, "least_gruneisen_parameter_of_modes_from_50_cm-1": -4.6, "modes": [{"frequency_cm-1": 25, "symmetry": "Eu", "allowed_in": "infrared", "gruneisen_parameter": null, "slope_cm-1_per_GPa": null, "kinetic_energy_and_motion": "Ga 50%, Mo 47%"}, {"frequency_cm-1": 144, "symmetry": "Eg", "allowed_in": "Raman", "gruneisen_parameter": 0.8, "slope_cm-1_per_GPa": 0.5, "kinetic_energy_and_motion": "Ga 95%"}, {"frequency_cm-1": 144, "symmetry": "B1g", "allowed_in": "Raman", "gruneisen_parameter": -4.6, "slope_cm-1_per_GPa": -3.1, "kinetic_energy_and_motion": "O 100%"}, {"frequency_cm-1": 164, "symmetry": "B1u", "allowed_in": "neither Raman nor infrared", "gruneisen_parameter": 0.8, "slope_cm-1_per_GPa": 0.6, "kinetic_energy_and_motion": "Ga 73%, Mo 21%"}, {"frequency_cm-1": 178, "symmetry": "Eg", "allowed_in": "Raman", "gruneisen_parameter": 4.07, "slope_cm-1_per_GPa": 3.3, "kinetic_energy_and_motion": "Ga 84%, O 16%"}, {"frequency_cm-1": 214, "symmetry": "Eu", "allowed_in": "infrared", "gruneisen_parameter": 1.83, "slope_cm-1_per_GPa": 1.8, "kinetic_energy_and_motion": "O 73%, Ga 27%"}, {"frequency_cm-1": 232, "symmetry": "A2g", "allowed_in": "neither Raman nor infrared", "gruneisen_parameter": -0.61, "slope_cm-1_per_GPa": -0.7, "kinetic_energy_and_motion": "O 100%"}, {"frequency_cm-1": 254, "symmetry": "A1u", "allowed_in": "neither Raman nor infrared", "gruneisen_parameter": -0.57, "slope_cm-1_per_GPa": -0.7, "kinetic_energy_and_motion": "O 100%"}, {"frequency_cm-1": 259, "symmetry": "B1u", "allowed_in": "neither Raman nor infrared", "gruneisen_parameter": 1.25, "slope_cm-1_per_GPa": 1.5, "kinetic_energy_and_motion": "Mo 60%, O 22%, Ga 17%"}, {"frequency_cm-1": 263, "symmetry": "Eu", "allowed_in": "infrared", "gruneisen_parameter": 2.79, "slope_cm-1_per_GPa": 3.4, "kinetic_energy_and_motion": "Ga 42%, O 40%, Mo 18%"}, {"frequency_cm-1": 268, "symmetry": "A2u", "allowed_in": "infrared", "gruneisen_parameter": 3.42, "slope_cm-1_per_GPa": 4.2, "kinetic_energy_and_motion": "O 72%, Ga 23%; stretches Ga–O"}, {"frequency_cm-1": 283, "symmetry": "Eu", "allowed_in": "infrared", "gruneisen_parameter": 1.1, "slope_cm-1_per_GPa": 1.4, "kinetic_energy_and_motion": "Mo 63%, O 29%"}, {"frequency_cm-1": 290, "symmetry": "A1g", "allowed_in": "Raman", "gruneisen_parameter": 1.15, "slope_cm-1_per_GPa": 1.5, "kinetic_energy_and_motion": "Ga 99%"}, {"frequency_cm-1": 301, "symmetry": "B2g", "allowed_in": "Raman", "gruneisen_parameter": 0.81, "slope_cm-1_per_GPa": 1.1, "kinetic_energy_and_motion": "Ga 88%"}, {"frequency_cm-1": 314, "symmetry": "Eg", "allowed_in": "Raman", "gruneisen_parameter": 1.03, "slope_cm-1_per_GPa": 1.5, "kinetic_energy_and_motion": "O 90%"}, {"frequency_cm-1": 320, "symmetry": "A2u", "allowed_in": "infrared", "gruneisen_parameter": 0.69, "slope_cm-1_per_GPa": 1.0, "kinetic_energy_and_motion": "Mo 63%, Ga 32%"}, {"frequency_cm-1": 320, "symmetry": "Eu", "allowed_in": "infrared", "gruneisen_parameter": 1.58, "slope_cm-1_per_GPa": 2.3, "kinetic_energy_and_motion": "O 54%, Mo 28%, Ga 19%"}, {"frequency_cm-1": 370, "symmetry": "B2u", "allowed_in": "neither Raman nor infrared", "gruneisen_parameter": 0.51, "slope_cm-1_per_GPa": 0.9, "kinetic_energy_and_motion": "O 100%"}, {"frequency_cm-1": 389, "symmetry": "Eg", "allowed_in": "Raman", "gruneisen_parameter": 2.17, "slope_cm-1_per_GPa": 3.9, "kinetic_energy_and_motion": "O 93%; stretches Ga–O"}, {"frequency_cm-1": 405, "symmetry": "Eu", "allowed_in": "infrared", "gruneisen_parameter": 2.41, "slope_cm-1_per_GPa": 4.5, "kinetic_energy_and_motion": "O 87%; stretches Ga–O"}, {"frequency_cm-1": 412, "symmetry": "B1u", "allowed_in": "neither Raman nor infrared", "gruneisen_parameter": 2.8, "slope_cm-1_per_GPa": 5.3, "kinetic_energy_and_motion": "O 97%; stretches Ga–O"}, {"frequency_cm-1": 418, "symmetry": "B1g", "allowed_in": "Raman", "gruneisen_parameter": 0.4, "slope_cm-1_per_GPa": 0.8, "kinetic_energy_and_motion": "O 100%"}, {"frequency_cm-1": 450, "symmetry": "A2g", "allowed_in": "neither Raman nor infrared", "gruneisen_parameter": 0.55, "slope_cm-1_per_GPa": 1.1, "kinetic_energy_and_motion": "O 100%"}, {"frequency_cm-1": 504, "symmetry": "Eg", "allowed_in": "Raman", "gruneisen_parameter": 1.27, "slope_cm-1_per_GPa": 2.9, "kinetic_energy_and_motion": "O 96%; stretches Ga–O"}, {"frequency_cm-1": 512, "symmetry": "B1u", "allowed_in": "neither Raman nor infrared", "gruneisen_parameter": 1.2, "slope_cm-1_per_GPa": 2.8, "kinetic_energy_and_motion": "O 93%; stretches Ga–O"}, {"frequency_cm-1": 515, "symmetry": "A1g", "allowed_in": "Raman", "gruneisen_parameter": 1.68, "slope_cm-1_per_GPa": 4.0, "kinetic_energy_and_motion": "O 99%; stretches Ga–O"}, {"frequency_cm-1": 522, "symmetry": "A2u", "allowed_in": "infrared", "gruneisen_parameter": 1.05, "slope_cm-1_per_GPa": 2.5, "kinetic_energy_and_motion": "O 97%; stretches Ga–O"}, {"frequency_cm-1": 527, "symmetry": "Eu", "allowed_in": "infrared", "gruneisen_parameter": 2.17, "slope_cm-1_per_GPa": 5.2, "kinetic_energy_and_motion": "O 99%; stretches Mo–O and Ga–O"}, {"frequency_cm-1": 558, "symmetry": "Eu", "allowed_in": "infrared", "gruneisen_parameter": 1.53, "slope_cm-1_per_GPa": 3.9, "kinetic_energy_and_motion": "O 87%; stretches Mo–O"}, {"frequency_cm-1": 593, "symmetry": "B2g", "allowed_in": "Raman", "gruneisen_parameter": 1.74, "slope_cm-1_per_GPa": 4.8, "kinetic_energy_and_motion": "O 93%; stretches Ga–O"}, {"frequency_cm-1": 609, "symmetry": "Eg", "allowed_in": "Raman", "gruneisen_parameter": 1.6, "slope_cm-1_per_GPa": 4.5, "kinetic_energy_and_motion": "O 99%; stretches Mo–O and Ga–O"}, {"frequency_cm-1": 646, "symmetry": "A2u", "allowed_in": "infrared", "gruneisen_parameter": 1.89, "slope_cm-1_per_GPa": 5.6, "kinetic_energy_and_motion": "O 97%; stretches Ga–O"}, {"frequency_cm-1": 648, "symmetry": "A1g", "allowed_in": "Raman", "gruneisen_parameter": 1.59, "slope_cm-1_per_GPa": 4.7, "kinetic_energy_and_motion": "O 100%; stretches Mo–O and Ga–O"}, {"frequency_cm-1": 661, "symmetry": "B2g", "allowed_in": "Raman", "gruneisen_parameter": 1.32, "slope_cm-1_per_GPa": 4.0, "kinetic_energy_and_motion": "O 96%; stretches Mo–O and Ga–O"}, {"frequency_cm-1": 772, "symmetry": "B1u", "allowed_in": "neither Raman nor infrared", "gruneisen_parameter": 1.0, "slope_cm-1_per_GPa": 3.5, "kinetic_energy_and_motion": "O 82%, Mo 16%; stretches Mo–O"}, {"frequency_cm-1": 832, "symmetry": "A1g", "allowed_in": "Raman", "gruneisen_parameter": 1.24, "slope_cm-1_per_GPa": 4.7, "kinetic_energy_and_motion": "O 100%; stretches Mo–O and Ga–O"}, {"frequency_cm-1": 842, "symmetry": "B2g", "allowed_in": "Raman", "gruneisen_parameter": 1.27, "slope_cm-1_per_GPa": 4.9, "kinetic_energy_and_motion": "O 99%; stretches Mo–O and Ga–O"}], "bulk_modulus_GPa": 218, "percent_change_of_axes_for_1_percent_of_volume": {"a": 0.39, "c": 0.22}}, "structure": {"cell": {"a": 4.58, "c": 8.853}, "sites": [["Ga", "4e", 0, 0, 0.3364], ["Mo", "2a", 0, 0, 0], ["O", "4f", 0.2986, 0.2986, 0], ["O", "8j", 0.3041, 0.3041, 0.3393]], "relaxed_in": "r²SCAN", "starting_structure": "a calculated one from the Alexandria database"}, "ground_state": {"method": "r²SCAN", "program": "dft", "energy_above_hull_meV_per_atom": 72, "magnetic_order": "none"}, "notes_on_the_results": {"notes": ["The line at 25 cm⁻¹ would turn imaginary within the range of volume, so its slope holds only close to the relaxed crystal.", "In its harmonic spectrum, by frozen waves, a mode at Γ or on the zone's boundary is too soft, beside the calculation's noise, to be sure of its frequency or that it's real.", "The remaining notes are on the crystal's structure and ground state.", "At its size, the gap in r²SCAN is typically 20 to 40% too narrow, by our tests, and can be under half the real one."]}, "run_times": {"this_property": ["r²SCAN relaxation in a fixed cell, 5 runs (18 atoms, 192 k-points): from 8 s (2 steps) to 11 s (4 steps) on 16 vCPUs (AMD EPYC), summing to 47 s.", "r²SCAN DFPT Γ-point phonons with their ground state, 4 runs (18 atoms): from 24 s (128 k-points) to 3.1 min (486 k-points) on 16 vCPUs, summing to 8.8 min.", "Together these used 2.6 vCPU-hours."]}}